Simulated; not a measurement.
{"material": "amorphous La₅₀Te₅₀ oxide", "family": "optical oxide films and glasses", "design": {"base": "Te", "second": "La", "second_percent": 50, "third": null, "third_percent": 0, "fourth": null, "fourth_percent": 0}, "nominal_atomic_percent": {"La": 18.18, "O": 63.64, "Te": 18.18}, "method": "One cell of this glass, which learned potentials quenched from the melt and DFT then relaxed. One cell's values scatter about the glass's. Springs kept the hot anions from pairing. So fast a quench leaves more disorder than a real glass has, and the composition may really crystallise or unmix. VASP then calculated the cells in r²SCAN+rVV10 at one k-point, without spin. A cell counts as relaxed if no force is over 0.15 eV/Å. A learned potential proposes how the ions follow a strain or a field, and directions in which it slides are pinned. That can leave one cell's modulus a fifth too high. The moduli are Voigt's averages, an upper bound. Neighbours are counted within 1.32 times the cation's usual distance to its three nearest anions, and their means are over the cations. The mean bond length averages each kind of bond's median. The formation energy is from the elements' crystals and molecules, whose runs had their own cutoff and k-meshes, with no correction. The electrons' responses are plain r²SCAN's. The spectrum is of independent electrons on a finer mesh, with the empty bands raised by HSE06's shift. Tauc's line is fitted where α is 30,000 to 200,000 per cm, and no gap is given where it ends well below the cells' lowest transitions. The index is at 633 nm, from ε∞ in a finite field, with that spectrum's dispersion.", "check_against_measurements": {"summary": "Against measurements on dense films and bulk glasses of oxides and oxynitrides, this method's mean error, and its root-mean-square error in a change, were: density 1% low and 5% (45 cases); Young's modulus 18% low and 21% (29 cases); index 1% high and 3% (34 cases); dielectric constant κ 3% low and 37% (76 cases); Tauc gap 13% low and 23% (31 cases, and 1 with no value). Over amorphous materials of all sorts, they were 1% high and 2% for 50 bond lengths, and 1% high and 13% for 53 coordination numbers. No formation energy or thermal conductivity was compared.", "properties": {"density": {"bar": "met", "least_change_taken_as_resolved": "12%"}, "Young's modulus": {"bar": "missed, with an error in a change of 21% (23% among films), against a bar of 11% and 64% for predicting no change", "least_change_taken_as_resolved": "26%"}, "refractive index": {"bar": "missed, with an error in a change of 4.1% among films, against a bar of 3.5% and 19% for predicting no change", "least_change_taken_as_resolved": "7%"}, "dielectric constant κ": {"bar": "missed, with an error in a change of 37% (45% among films), against a bar of 15% and 90% for predicting no change", "least_change_taken_as_resolved": "57%"}, "Tauc gap": {"bar": "missed, with an error in a change of 23%, against a bar of 9% and 39% for predicting no change", "least_change_taken_as_resolved": "26%"}, "mean bond length": {"bar": "missed, with an error in a change of 2.7% among films, against a bar of 2% and 22% for predicting no change", "least_change_taken_as_resolved": "4%"}, "mean coordination number": {"bar": "missed, with an error in a change of 13% (15% among films), against a bar of 10% and 69% for predicting no change", "least_change_taken_as_resolved": "17%"}}}, "known_limit": "In the comparison with measurements, five of nine films with much La or Zr had a calculated κ of 1.6 to 1.8 times the measured one, though two of LaLuO₃ had a third too little. So a rise in κ that comes from adding either may not be real.", "atoms_in_the_cell": {"La": 18, "O": 63, "Te": 18}, "density_g_per_cm3": 5.723, "youngs_modulus_gpa": 56.498, "mean_coordination": 5.611, "mean_bond_length_angstrom": 2.317, "formation_energy_ev_per_atom": -2.422, "bulk_modulus_gpa": 44.686, "shear_modulus_gpa": 21.911, "failures": [], "structure_from_the_learned_potential": {"cubic_cell_side_angstrom": 11.921, "positions_angstrom": {"La": [[9.373, 3.339, 0.322], [9.12, 4.595, 8.257], [10.521, 8.065, 8.5], [6.689, 8.934, 9.041], [2.481, 10.164, 2.365], [3.098, 2.748, 8.673], [4.161, 0.117, 11.112], [10.494, 3.946, 3.694], [3.807, 6.567, 2.215], [8.619, 8.214, 3.045], [2.656, 1.29, 4.659], [11.125, 11.15, 3.659], [5.777, 3.073, 6.262], [5.798, 4.562, 10.453], [11.67, 7.103, 0.918], [0.875, 1.532, 1.087], [2.735, 7.366, 10.37], [7.336, 0.944, 2.925]], "O": [[1.955, 11.537, 0.186], [4.32, 1.246, 6.844], [8.808, 8.295, 10.152], [11.082, 11.57, 1.163], [4.063, 4.483, 0.574], [6.129, 9.859, 11.135], [9.913, 2.194, 8.651], [8.49, 9.925, 7.733], [1.086, 0.092, 6.121], [3.121, 0.39, 9.008], [0.729, 2.84, 8.655], [3.27, 5.029, 3.995], [4.498, 7.851, 0.252], [8.414, 3.079, 2.533], [8.823, 10.719, 2.325], [1.241, 0.199, 3.063], [7.897, 3.127, 10.253], [7.036, 4.591, 0.738], [2.824, 4.836, 10.112], [10.732, 6.003, 8.039], [0.384, 8.207, 10.322], [11.284, 2.019, 11.062], [9.097, 5.653, 2.27], [2.809, 2.322, 11.193], [2.917, 2.3, 2.311], [5.655, 11.304, 8.912], [7.598, 1.841, 5.162], [7.442, 4.767, 6.451], [1.852, 7.756, 3.144], [4.957, 8.453, 7.403], [7.743, 5.797, 10.015], [10.037, 1.212, 4.326], [2.005, 6.209, 0.45], [6.567, 6.786, 2.522], [3.595, 10.994, 4.471], [2.694, 9.747, 10.29], [5.068, 2.055, 4.016], [11.861, 5.906, 3.293], [9.751, 9.825, 5.068], [5.534, 1.628, 1.312], [6.312, 10.751, 3.558], [11.201, 3.153, 1.704], [5.034, 6.77, 9.42], [5.538, 1.959, 10.079], [0.953, 3.257, 4.453], [10.042, 5.853, 11.438], [11.755, 9.83, 7.433], [9.581, 8.237, 0.845], [8.066, 7.176, 7.569], [8.563, 0.907, 0.621], [4.988, 4.124, 8.273], [9.867, 3.378, 6.045], [8.941, 6.561, 4.845], [7.298, 2.035, 7.78], [4.418, 8.745, 2.79], [5.823, 10.936, 6.236], [4.451, 10.669, 1.093], [3.022, 3.406, 6.19], [7.322, 8.862, 5.27], [1.087, 9.107, 0.703], [11.119, 8.487, 3.046], [0.881, 9.683, 4.721], [2.65, 6.829, 7.953]], "Te": [[7.396, 6.622, 5.913], [5.648, 9.204, 0.982], [5.133, 9.821, 4.696], [9.256, 1.616, 6.051], [7.295, 1.456, 9.563], [1.386, 10.206, 6.505], [11.529, 1.494, 9.257], [8.178, 10.436, 5.958], [0.974, 10.1, 10.992], [4.462, 6.626, 7.586], [8.464, 6.95, 11.475], [4.278, 11.425, 7.627], [2.313, 4.176, 11.791], [4.68, 2.95, 2.331], [1.936, 4.636, 5.259], [9.364, 11.115, 0.541], [0.326, 7.538, 4.244], [7.345, 4.968, 2.566]]}}, "structure_relaxed_by_dft": {"cubic_cell_side_angstrom": 11.898, "positions_angstrom": {"La": [[9.34, 3.328, 0.321], [9.136, 4.57, 8.217], [10.489, 8.082, 8.438], [6.674, 8.952, 8.986], [2.497, 10.159, 2.373], [3.04, 2.794, 8.646], [4.164, 0.2, 11.136], [10.479, 3.953, 3.698], [3.807, 6.575, 2.234], [8.597, 8.169, 3.027], [2.62, 1.297, 4.665], [11.068, 11.107, 3.611], [5.746, 3.089, 6.206], [5.803, 4.556, 10.467], [11.648, 7.109, 0.874], [0.852, 1.532, 1.077], [2.756, 7.359, 10.318], [7.299, 0.9, 2.9]], "O": [[1.964, 11.521, 0.189], [4.315, 1.269, 6.853], [8.801, 8.258, 10.113], [11.041, 11.525, 1.124], [4.05, 4.466, 0.602], [6.165, 9.808, 11.125], [9.873, 2.117, 8.626], [8.514, 9.926, 7.7], [1.217, 0.068, 6.207], [3.119, 0.448, 9.026], [0.679, 2.84, 8.61], [3.263, 5.009, 3.99], [4.501, 7.827, 0.256], [8.363, 3.066, 2.522], [8.778, 10.673, 2.288], [1.215, 0.21, 3.07], [7.911, 3.112, 10.212], [7.016, 4.58, 0.74], [2.824, 4.82, 10.118], [10.724, 5.999, 8.042], [0.382, 8.2, 10.314], [11.259, 2.042, 11.018], [9.071, 5.622, 2.279], [2.775, 2.339, 11.185], [2.892, 2.31, 2.292], [5.636, 11.336, 8.938], [7.553, 1.85, 5.119], [7.436, 4.761, 6.432], [1.865, 7.757, 3.156], [4.963, 8.376, 7.447], [7.763, 5.748, 9.992], [9.978, 1.164, 4.305], [2.018, 6.204, 0.437], [6.555, 6.753, 2.529], [3.59, 10.977, 4.484], [2.703, 9.739, 10.252], [5.008, 2.039, 4.005], [11.839, 5.917, 3.267], [9.734, 9.77, 5.058], [5.482, 1.612, 1.318], [6.275, 10.755, 3.609], [11.144, 3.114, 1.726], [5.051, 6.718, 9.436], [5.539, 2.014, 10.029], [0.935, 3.287, 4.459], [10.024, 5.835, 11.432], [11.806, 9.788, 7.413], [9.541, 8.236, 0.824], [8.046, 7.161, 7.538], [8.528, 0.87, 0.601], [4.934, 4.206, 8.231], [9.82, 3.335, 6.014], [8.968, 6.556, 4.86], [7.275, 2.08, 7.744], [4.436, 8.735, 2.783], [5.804, 10.885, 6.284], [4.466, 10.643, 1.077], [3.002, 3.423, 6.185], [7.302, 8.859, 5.254], [1.107, 9.098, 0.708], [11.092, 8.478, 3.009], [0.865, 9.694, 4.693], [2.689, 6.714, 7.937]], "Te": [[7.395, 6.601, 5.884], [5.651, 9.176, 0.973], [5.117, 9.805, 4.741], [9.191, 1.586, 6.019], [7.28, 1.468, 9.51], [1.45, 10.135, 6.471], [11.502, 1.473, 9.234], [8.177, 10.411, 5.926], [0.995, 10.081, 10.974], [4.509, 6.519, 7.599], [8.448, 6.931, 11.429], [4.253, 11.449, 7.666], [2.304, 4.184, 11.797], [4.649, 2.949, 2.335], [1.93, 4.656, 5.258], [9.33, 11.06, 0.511], [0.317, 7.544, 4.209], [7.321, 4.935, 2.57]]}}, "run_times": ["melt and quench on the learned potential PET-MAD-S 1.6 (with VASP's single points, to correct its pressure), 6 runs (99 atoms): 5,788 to 17,051 s each on 4 vCPUs (AMD EPYC, Intel Xeon).", "r²SCAN+rVV10 relaxation in VASP, 6 runs (99 atoms): 1,016 to 18,327 s each on 16 vCPUs (AMD EPYC, Intel Xeon).", "r²SCAN response to a field in VASP, 4 runs (99 atoms): 2,262 to 4,006 s each on 16 vCPUs (AMD EPYC, Intel Xeon).", "r²SCAN+rVV10 force constants in VASP, 4 runs (99 atoms): 1,126 to 2,455 s each on 16 vCPUs (AMD EPYC, Intel Xeon).", "r²SCAN+rVV10 elastic constants in VASP, 5 runs (99 atoms): 1,776 to 4,546 s each on 16 vCPUs (AMD EPYC, Intel Xeon).", "HSE06 levels in VASP, 4 runs (99 atoms): 286 to 551 s each on 16 vCPUs (AMD EPYC, Intel Xeon).", "r²SCAN optical spectrum in VASP, 4 runs (99 atoms): 1,435 to 1,771 s each on 16 vCPUs (AMD EPYC).", "r²SCAN+rVV10 elastic constants in VASP, with no result: 2,282 s on 16 vCPUs (AMD EPYC)."]}